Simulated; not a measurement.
{"formula": "NiPt2F8", "space_group": "C2/m", "property": "electric field gradients and quadrupole couplings", "method": {"name": "r²SCAN+U (U = 2.4 eV on Ni)", "program": "our DFT code", "known_error": "In our tests on 74 crystals, none a known magnet or with a U, 83 quadrupole couplings lay typically 10% from the measured ones, but small ones can be far off, and in four salts with nearly degenerate d orbitals Fe's Mössbauer splittings were mostly 1.6 to 3 times too large."}, "notes": ["The gradients are for atoms at rest. Vzz is the tensor's principal value of largest size. A coupling is the size of eQVzz/h, for the isotope's tabulated quadrupole moment Q (Stone, IAEA, INDC(NDS)-0833, 2021). A site's number counts its element's sites in the structure's order.", "Spin–orbit coupling is left out, which can move the gradients at and beside Pt. In our tests it moved some heavy elements' by next to nothing, and Bi's in Bi₂Se₃ by over half.", "The gradient at Ni is less sure than the known error says. In our repeats of gradients over 0.3 × 10²¹ V/m² that passed our other checks, our DFT code's and VASP's sizes differed by over a quarter at 17 of 48 sites of Ni and 12 of 44 of Ir, against 4% of all others.", "The gradients are those of the magnetic state, whose order, uneven filling of the orbitals or slight distortion can give a site a gradient or an asymmetry that the structure's symmetry forbids. Where it makes a site's atoms differ, the largest is given. An NQR line leaves out the hyperfine field of that order, which would split it.", "The remaining notes are on the crystal's structure and ground state.", "The magnetic orders were compared without spin–orbit coupling, which is strong on Pt, and can change which is lowest.", "r²SCAN+U can choose the wrong magnetic order, or give one to a crystal that really has none."], "caution": "The crystal's structure or ground state is in some doubt; see the notes after the results.", "structure": {"cell": {"a": 8.979, "b": 6.615, "c": 4.713, "beta": 95.99}, "sites": [["Ni", "2a", 0, 0, 0], ["Pt", "4i", 0.374, 0, 0.7487], ["F", "4i", 0.1567, 0, 0.7387], ["F", "4i", 0.4033, 0, 0.2537], ["F", "8j", 0.1234, 0.2036, 0.242]], "relaxed_in": "r²SCAN+U (U = 2.4 eV on Ni)", "starting_structure": "a calculated one from the Alexandria database"}, "values": {"sites": {"Ni": {"Vzz_1e21_V_per_m2": -2.2, "asymmetry": 0.12, "Vzz_axis": "towards a neighbouring F", "isotope": "61Ni", "quadrupole_coupling_size_MHz": 8.63, "highest_NQR_line_MHz": 4.33}, "Pt": {"Vzz_1e21_V_per_m2": null}, "F1": {"Vzz_1e21_V_per_m2": 22.4, "asymmetry": 0.19}, "F2": {"Vzz_1e21_V_per_m2": -17.0, "asymmetry": 0.4}, "F3": {"Vzz_1e21_V_per_m2": 20.3, "asymmetry": 0.3}}}, "ground_state": {"method": "r²SCAN+U", "program": "our DFT code", "energy_above_hull_meV_per_atom": 111, "magnetic_order": "antiferromagnetic"}, "notes_on_the_results": {"notes": ["In 10²¹ V/m², Vzz comes out as +12.7 (asymmetry 0.73) at Pt. That isn't given as a value, since it's what is left of large parts that cancel, on which our codes have disagreed.", "By Löwdin's projections, Ni's d orbitals hold 8.16 electrons, and dxy + dx²−y² − (dxz + dyz)/2 − dz² is −0.01, with z along the axis of Vzz. These counts move charge from anions to cations, so they compare only between sites with like neighbours, and to about 0.03 electron. A positive imbalance makes Vzz more positive, but uneven p orbitals, which aren't counted, often outweigh it.", "The remaining notes are on the crystal's structure and ground state.", "Started from a learned potential's guess instead, DFT relaxes the crystal into another form, with space group C2/m and 13.61 Å³ per atom, which is 103 meV per atom lower, and which the energy above the hull doesn't count.", "In its magnetic order, a distortion strains the crystal by up to 0.3%, which is averaged out in the structure that is given.", "The crystal has moments on Pt, which has no U, and in our tests on such compounds the gap in r²SCAN+U was typically a third of HSE06's."]}, "run_times": {"this_property": ["Our DFT code, r²SCAN+U single point with electric field gradients (22 atoms, 168 k-points, spin-polarised): 39 s on 16 vCPUs (AMD EPYC).", "Our DFT code, r²SCAN+U single point (22 atoms, 168 k-points, spin-polarised): 56 s on 16 vCPUs (AMD EPYC).", "Together these used 25 vCPU-minutes."]}}